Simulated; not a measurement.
{"formula": "La6PtIn3", "space_group": "Pnnm", "property": "relaxed structure and formation energy", "method": {"name": "r²SCAN", "program": "dft", "known_error": "On alloys and other crystals with few anions or none in our tests, it missed measured formation enthalpies by 0.05 eV per atom and volumes by 1.5% on average. Its competing phases and elements may have used any of our builds. Put on one zero, their energies agreed within 0.13 meV per atom in nine of ten, but about one magnetic run in fifty ended in another state."}, "notes": ["The values with spin–orbit coupling rest on a further run, with no atom moved. All the others leave it out.", "The hull is built from a list of measured and predicted phases of these elements, in the same method. Most of those were relaxed by a learned potential and then loosely by DFT, which in a few left the potential's cell as it was.", "In our tests the cohesive energies of 22 transition metals missed by 0.4 eV per atom on average, and a compound carries its elements' errors in proportion.", "The states at the Fermi level are averaged over about 0.1 eV.", "A label such as La1 counts that element's sites, in the structure's order.", "The formation energy is relative to double hcp La, fcc Pt and tetragonal In.", "Our list of phases has no other structure of this formula, so none was compared."], "structure": {"cell": {"a": 9.63, "b": 11.785, "c": 5.614}, "sites": [["La", "4g", 0.0035, 0.2352, 0], ["La", "4g", 0.3214, 0.945, 0], ["La", "4g", 0.3429, 0.562, 0], ["Pt", "2a", 0, 0, 0], ["In", "2c", 0, 0.5, 0], ["In", "4g", 0.3375, 0.2478, 0]], "relaxed_in": "r²SCAN", "before_relaxation": {"source": "a calculated one from the Alexandria database", "space_group": "Pnnm", "cell": {"a": 9.632, "b": 11.813, "c": 5.596}, "sites": [["La", "4g", 0.0035, 0.2362, 0], ["La", "4g", 0.3201, 0.9425, 0], ["La", "4g", 0.3429, 0.5627, 0], ["Pt", "2a", 0, 0, 0], ["In", "2c", 0, 0.5, 0], ["In", "4g", 0.3373, 0.2458, 0]]}}, "values": {"formation_energy_eV_per_atom": -0.625, "energy_above_hull_meV_per_atom": 74, "cohesive_energy_eV_per_atom": 4.27, "band_gap_eV": 0.0, "states_at_fermi_level_per_eV_per_atom": 0.89, "unenhanced_sommerfeld_coefficient_mJ_per_K2_per_mol_of_atoms": 2.09, "density_g_per_cm3": 7.16, "volume_Å3_per_atom": 31.86, "magnetic_order": "none", "formation_energy_with_spin_orbit_eV_per_atom": -0.625, "band_gap_with_spin_orbit_eV": 0.0, "states_at_fermi_level_with_spin_orbit_per_eV_per_atom": 0.85, "dimensions_of_bonding": 3, "is_polar": false, "nearest_neighbours_Å": {"La–Pt": 2.77, "La–In": 3.12}, "neighbours": {"La1": "1 Pt at 2.77 Å, 4 In (1 at 3.12, 1 at 3.22 and 2 at 3.24 Å) and 6 La (2 at 3.77, 1 at 3.78 and 3 at 4.10 Å)", "La2": "1 Pt at 3.16 Å, 6 In at 3.36 to 3.99 Å and 6 La at 3.50 to 4.10 Å", "La3": "2 Pt at 3.27 Å, 6 La at 3.36 to 4.10 Å and 5 In at 3.38 to 3.96 Å", "Pt": "8 La (2 at 2.77, 2 at 3.16 and 4 at 3.27 Å, the nearest two 180° apart) [distorted cube]", "In1": "8 La (2 at 3.12, 4 at 3.36 and 2 at 3.38 Å)", "In2": "11 La at 3.22 to 3.99 Å"}, "lowest_mixture_of_other_formulas": [{"formula": "La5In3", "space_group": "I4/mcm", "share_of_atoms": 0.571, "formation_energy_eV_per_atom": -0.547, "structure_is_by_analogy": true}, {"formula": "La12Pt7In", "space_group": "I4/mcm", "share_of_atoms": 0.286, "formation_energy_eV_per_atom": -1.021, "structure_is_by_analogy": true}, {"formula": "LaIn", "space_group": "I4/mmm", "share_of_atoms": 0.143, "formation_energy_eV_per_atom": -0.66, "structure_is_from": "our own calculations"}], "energy_above_that_mixture_meV_per_atom": 74}, "notes_on_the_results": {"notes": ["DFT reaches this structure both by itself and after a learned potential has taken the relaxation's first steps. No distortion of lower symmetry was looked for, except any that an order of spins or orbitals brings, so the crystal may be unstable against one.", "No lower state came from starting with parallel or opposed spins."]}, "run_times": {"relaxation_and_ground_state": ["The learned potential PET-MAD, first guess at the structure, which DFT may not use (20 atoms): 14 s on 4 vCPUs (Intel Xeon).", "r²SCAN single point, 3 runs (20 atoms): from 45 s (60 k-points, light settings) to 96 s (16 k-points, spin-polarised) on 4 vCPUs (Intel Xeon), summing to 3.8 min.", "r²SCAN single point, 19 runs (20 atoms): from 11 s to 61 s (both of those: 60 k-points, spin-polarised, light settings) on 16 vCPUs, summing to 12 min.", "r²SCAN relaxation, 2 runs (20 atoms): 18 s (45 k-points, 3 steps) and 44 s (60 k-points, 6 steps) on 16 vCPUs (Intel Xeon).", "r²SCAN single point with band energies (20 atoms, 72 k-points, bands at 87 k-points): 81 s on 16 vCPUs (Intel Xeon).", "r²SCAN single point with density of states (20 atoms, 45 k-points, 360-point k-mesh for the density of states): 71 s on 16 vCPUs (Intel Xeon).", "r²SCAN+SOC single point with density of states (20 atoms, 45 k-points, 360-point k-mesh for the density of states): 2.7 min on 16 vCPUs (Intel Xeon).", "Together these used 5.0 vCPU-hours."]}}